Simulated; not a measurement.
{"material": "amorphous Sb₃₃Ge₁₀Se₅₇", "family": "selector and phase-change alloys", "design": {"base": "Se", "second": "Ge", "second_percent": 10, "third": "Sb", "third_percent": 33, "fourth": null, "fourth_percent": 0}, "nominal_atomic_percent": {"Ge": 10.0, "Sb": 33.0, "Se": 57.0}, "method": "A learned potential (a NEP) cooled 6 melts of about 100 atoms (starting temperature 1200 K) at 0.7 K/ps, under 0.3 GPa, and another, PET-MAD, annealed them. r²SCAN+rVV10 then relaxed each glass's atoms and volume at 0 K. The melts were cooled under a load, which was chosen to bring six trial glasses near their measured densities. So fast a quench leaves more disorder than a real glass has, and the composition may really crystallise or unmix. VASP then calculated the cells in r²SCAN+rVV10 at one k-point, without spin. A cell counts as relaxed if no force is over 0.15 eV/Å. A learned potential proposes how the ions follow a strain or a field, and directions in which it slides are pinned. That can leave one cell's modulus a fifth too high. The moduli are Voigt's averages, an upper bound. Neighbours are counted within 0.4 Å of the sum of their covalent radii but not across four-membered rings, and their means are over the atoms. The mean bond length averages each kind of bond's median. The formation energy is from the elements' crystals and molecules, whose runs had their own cutoff and k-meshes, with no correction. The electrons' responses are plain r²SCAN's. The spectrum is of independent electrons on a finer mesh, with the empty bands raised by HSE06's shift. Tauc's line is fitted where α is 100,000 to 400,000 per cm. The index is at 1550 nm, from that spectrum alone. The index leaves out the defects' absorption, below the Tauc gap or under 0.25 eV in r²SCAN. A nearly gapless cell's index can be a fifth from the others'.", "check_against_measurements": {"summary": "Against measurements on chalcogenide films and glasses, this method's mean error, and its root-mean-square error in a change, were: density 3% low and 4% (32 cases, and 1 with no value); Young's modulus 14% low and 20% (32 cases); index 7% high and 11% (18 cases); dielectric constant κ 4% high and 24% (8 cases, and 2 with no value); Tauc gap 22% low and 29% (27 cases). Over amorphous materials of all sorts, they were 1% high and 2% for 50 bond lengths, and 1% high and 13% for 53 coordination numbers. Between like materials the Tauc gap did no better than predicting no change. There were too few cases to judge dielectric constant κ. No formation energy or thermal conductivity was compared.", "properties": {"density": {"bar": "met", "least_change_taken_as_resolved": "10%"}, "Young's modulus": {"bar": "missed, with an error in a change of 20%, against a bar of 13% and 44% for predicting no change", "least_change_taken_as_resolved": "22%"}, "refractive index": {"bar": "missed, with an error in a change of 11%, against a bar of 3.5% and 22% for predicting no change", "least_change_taken_as_resolved": "13%"}, "mean bond length": {"bar": "missed, with an error in a change of 2.7% among films, against a bar of 2% and 22% for predicting no change", "least_change_taken_as_resolved": "4%"}, "mean coordination number": {"bar": "missed, with an error in a change of 13% (15% among films), against a bar of 10% and 69% for predicting no change", "least_change_taken_as_resolved": "17%"}}, "failed": {"Tauc gap, between like materials": "an error in a change of 29%, against a bar of 9% and 24% for predicting no change"}}, "remarks": ["Tauc's line is fitted to the cells' mean r²SCAN spectrum of independent electrons, raised by that much, where α is 100,000 to 400,000 cm⁻¹."], "density_g_per_cm3": {"mean": 5.016, "standard_error": 0.03, "cells": 6}, "youngs_modulus_gpa": {"mean": 19.367, "standard_error": 0.397, "cells": 6}, "refractive_index": {"mean": 3.231, "standard_error": 0.06, "cells": 4}, "static_dielectric_constant": {"mean": 22.587, "standard_error": 1.954, "cells": 4}, "tauc_gap_ev": {"mean": 1.313, "standard_error": 0.045, "cells": 4}, "mean_coordination": {"mean": 2.6, "standard_error": 0.014, "cells": 6}, "mean_bond_length_angstrom": {"mean": 2.591, "standard_error": 0.005, "cells": 6}, "formation_energy_ev_per_atom": {"mean": -0.169, "standard_error": 0.003, "cells": 6}, "reuss_lower_bound_on_youngs_modulus_gpa": 17.175, "neighbours": {"Ge": {"Sb": {"number": 0.167, "median_distance_angstrom": 2.71}, "Se": {"number": 3.583, "median_distance_angstrom": 2.39}}, "Sb": {"Ge": {"number": 0.051, "median_distance_angstrom": 2.71}, "Sb": {"number": 0.475, "median_distance_angstrom": 2.93}, "Se": {"number": 2.566, "median_distance_angstrom": 2.642}}, "Se": {"Ge": {"number": 0.629, "median_distance_angstrom": 2.39}, "Sb": {"number": 1.485, "median_distance_angstrom": 2.642}}}, "spectrum": {"note": "Near and below the gap it includes the defect states that so fast a quench leaves.", "photon_energy_ev": [0.3, 0.8, 1.3, 1.8, 2.3, 2.8, 3.3, 3.8, 4.3], "epsilon_2": [0.0, 0.058, 0.563, 3.029, 7.586, 10.99, 12.584, 12.93, 12.004]}, "notes_on_the_results": {"remarks": ["HSE06's highest filled and lowest empty levels at Γ, which may be a defect's, lie 0.79, 1.52, 1.16, 1.62 eV apart in the cells. It puts the six levels on each side of the gap 0.39 eV further apart, on average, than r²SCAN does.", "The cells' own indices are 3.276, 3.071, 3.357, 3.213, and those cells' mean density is 5.024 g/cm³."]}, "run_times": ["melt and quench on a learned NEP in LAMMPS, and an anneal on PET-MAD-S 1.6, 6 runs (98 to 102 atoms): 670 to 1,754 s each on 4 vCPUs (AMD EPYC, Intel Xeon).", "r²SCAN+rVV10 relaxation in VASP, 6 runs (98 to 102 atoms): 1,264 to 2,294 s each on 16 vCPUs (AMD EPYC).", "r²SCAN response to a field in VASP, 4 runs (98 to 102 atoms): 1,720 to 3,910 s each on 16 vCPUs (AMD EPYC, Intel Xeon).", "r²SCAN+rVV10 force constants in VASP, 4 runs (98 to 102 atoms): 504 to 947 s each on 16 vCPUs (AMD EPYC, Intel Xeon).", "r²SCAN+rVV10 elastic constants in VASP, 6 runs (98 to 102 atoms): 693 to 1,684 s each on 16 vCPUs (AMD EPYC, Intel Xeon).", "HSE06 levels in VASP, 4 runs (98 to 102 atoms): 210 to 241 s each on 16 vCPUs (AMD EPYC, Intel Xeon).", "r²SCAN optical spectrum in VASP, 4 runs (98 to 102 atoms): 448 to 582 s each on 16 vCPUs (AMD EPYC, Intel Xeon)."]}